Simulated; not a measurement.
{"formula": "Sr2IrAl3", "space_group": "P6_3/mmc", "property": "optical response and colour of a metal", "method": {"name": "r²SCAN", "program": "dft", "known_error": "In our tests on 21 metals, its reflectance near 633 nm missed the measured one by 4 percentage points in the median, but by 19 to 28 in copper, TiN and AuAl₂, and in an earlier test by 38 in VN."}, "notes": ["The spectrum is that of independent particles, without local fields or spin–orbit coupling. The free electrons' damping isn't calculated, but taken as 0.1 eV. The transitions between bands are smeared by 0.1 eV, and their lifetimes, which would smooth peaks and dips, are left out.", "A reflectance is a flat surface's at normal incidence, and the colour is that of its mirror reflection in daylight. They and ε are means over polarisations. The film is free-standing and has that mean ε, and the sunlight is AM1.5G. The sphere is far smaller than the wavelength, and a value for a range is a mean over photon energy. The dip is the lowest clear local minimum from 390 to 750 nm, and its place is only rough.", "The lowest plasmon is taken as the first energy at which ε₁ rises through zero with an ε₂ under 2, or under 5 if that zero is sharp. The strongest peak of energy loss can lie far higher. Over 8 eV ε₁ often grazes zero, so the plasmon can be many eV wide, and another zero could have counted. Its energy hasn't been tested against measurement."], "structure": {"cell": {"a": 5.867, "c": 8.795}, "sites": [["Sr", "4f", "1/3", "2/3", 0.0509], ["Ir", "2a", 0, 0, 0], ["Al", "6h", 0.849, 0.698, 0.25]], "relaxed_in": "r²SCAN", "starting_structure": "a calculated one from the Alexandria database"}, "values": {"unscreened_plasma_energy_of_free_electrons_eV": 3.18, "least_unscreened_plasma_energy_over_polarisations_eV": 2.67, "polarisation_of_plasmon_and_onset": "across c", "lowest_plasmon_eV": 13.37, "interband_onset_eV": null, "reflectance_percent": {"450 nm": 49, "550 nm": 51, "633 nm": 45, "650 nm": 45}, "permittivity_at_633_nm": {"ε1": 5.2, "ε2": 16}, "dip_in_reflectance": {"wavelength_nm": 620, "reflectance_percent": 45}, "interband_ε2": {"0.5 eV": 46, "0.75 eV": 22, "1 eV": 25, "1.25 eV": 18, "1.5 eV": 17, "2 eV": 16, "3 eV": 11, "5 eV": 5.7}, "colour_CIELAB": {"L*": 76, "a*": -7, "b*": 1, "C*": 7}, "sunlight_absorbed_by_an_opaque_piece_percent": 49, "daylight_through_a_10_nm_film_percent": 24, "width_of_hyperbolic_range_eV": 0.0, "absorption_of_a_small_sphere_in_water_um2_per_um3": {"400 to 700 nm": 17, "700 to 1350 nm": 6.6}, "mean_interband_ε2_from_800_to_2500_nm": 24}, "ground_state": {"method": "r²SCAN", "program": "dft", "energy_above_hull_meV_per_atom": 68, "magnetic_order": "none"}, "notes_on_the_results": {"notes": ["The free electrons' plasma energy is 3.18 eV (3.4 across c and 2.7 along c). The plasmon is given for light polarised across c, where the crystal conducts best. That polarisation's ε₁ first rises through zero at 1.04 eV, but with an ε₂ of 16 that is too damped to count as a plasmon. The lowest zero that is sharp, or has little loss, is the plasmon at 13.37 eV.", "Up to 8 eV, the mean ε₂ of the transitions between bands has local peaks of 48 at 0.5 eV and 21 at 2.3 eV. For light polarised across c, the ε₂ of the transitions between bands is already over 1 at 0.3 eV, the lowest energy that is looked at, so no onset is given. A clear window, in which it stays under 1 just above the plasmon, is looked for only where the plasmon lies under 5 eV.", "At 633 nm, depending on the polarisation, it reflects 48% across c and 41% along c, a contrast of 7 points.", "The absorption of a small sphere of it in water has no strong, clear peak between 0.5 and 5 eV, but rises to 91 μm² per μm³ by 5 eV. The sphere's plasmon needs ε₁ near −3.5 and a small ε₂.", "From 0.35 eV to 1.03 eV, ε₁ is negative for one polarisation and positive for another, and that is the widest of several such stretches. But to count as hyperbolic it has to be larger in size than ε₂ in both, and no such range is 0.05 eV wide. Within that stretch it comes nearest at 0.76 eV, where ε is −14 + 22i across c and 19 + 29i along c."]}, "run_times": {"this_property": ["r²SCAN single point with independent-particle optics (12 atoms, 320 k-points, 153 bands, k·p interpolation between the k-points): 62 s on 4 vCPUs (Intel Xeon)."]}}